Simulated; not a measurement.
{"formula": "Ac2Fe2Si2C", "space_group": "C2/m", "property": "Bader charges", "method": {"name": "r²SCAN, with Bader's analysis of the density", "program": "our DFT code", "known_error": "In our tests on over 100 crystals, our DFT code's and VASP's mean charges of an element differed by 0.01 e in the median, and by about 0.3 e at most, in perchlorates, where our DFT code's match a calculation with all the electrons."}, "notes": ["A Bader charge is not an oxidation state: in a salt it's usually smaller, and in an alloy it also counts how the atoms share the space.", "Our own script averages the atoms' charges, and gives any maximum of the density on a bond between two like atoms of a non-metal or metalloid to those atoms.", "Electrons between the atoms, as in an electride, count as an atom's unless the density has a maximum there.", "The values leave out spin–orbit coupling.", "The remaining notes are on the crystal's structure and ground state.", "r²SCAN can give a metal moments that are too large, or that the real one lacks, and can choose the wrong order."], "caution": "The crystal's structure or ground state is in some doubt; see the notes after the results.", "values": {"mean_charges_e": {"Ac": 1.68, "Fe": -0.03, "Si": -0.91, "C": -1.48}, "mean_basin_volumes_Å3": {"Ac": 25.2, "Fe": 14.4, "Si": 23.6, "C": 14.2}}, "structure": {"cell": {"a": 11.514, "b": 4.156, "c": 7.397, "beta": 127.49}, "sites": [["Ac", "4i", 0.4464, 0, 0.6984], ["Fe", "4i", 0.1846, 0, 0.0817], ["Si", "4i", 0.1987, 0, 0.7743], ["C", "2a", 0, 0, 0]], "relaxed_in": "r²SCAN", "starting_structure": "a calculated one from the Alexandria database"}, "ground_state": {"method": "r²SCAN", "program": "our DFT code", "energy_above_hull_meV_per_atom": 0, "magnetic_order": "antiferromagnetic"}, "notes_on_the_results": {"notes": ["The remaining notes are on the crystal's structure and ground state.", "In its magnetic order, a distortion strains the crystal by up to 0.6% and shifts atoms by up to 0.04 Å, which is averaged out in the structure that is given."]}, "run_times": {"this_property": ["Our DFT code, r²SCAN single point with Bader charges (14 atoms, 384 k-points, spin-polarised): 2.4 min on 16 vCPUs (Intel Xeon)."]}}